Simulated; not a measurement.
{"what": "the Mo 3d and O 1s XPS lines at a defect", "defect": "Mo in place of Al", "place": "1.9 Å from the electrode's outer plane at interface 1", "stack": "amorphous Al₂O₃ between Mo(110) electrodes with 6.2 more O per nm²", "series": ["XPS lines: Impurities in place of the oxide's cation at interface 1, in a stack of amorphous Al₂O₃ between Mo(110) electrodes with 6.2 more O per nm², by the element"], "model": "The clean cell has 259 atoms and an area of 112 Å², with sides of 10.3 and 10.9 Å. It repeats the electrode and the oxide with no vacuum, so it's a shorted capacitor with two interfaces, whose outer planes of metal are 19.3 Å apart. The electrode is 5 atomic planes of bcc Mo(110). It has r²SCAN's lattice. The oxide has 7 O atoms beyond its formula for each interface. So thin a glass lies partly in layers along the electrodes. The learned potential PET-MAD melted the oxide and cooled it over 19 ps to its bulk's density, with springs that kept the electrode whole and the layers from mixing. r²SCAN took one of 3 such stacks, in which less space charge was frozen than in the lowest, tried 14 local disturbances on it (none of the last round lowered it by over 0.06 eV), and relaxed its atoms and period. It is one model, and a real interface has many structures. A barrier comes from a straight line through the oxide's inner potentials, extended towards the metal, though in a glass they can bend. ", "method": "XPS binding energies by ΔSCF in VASP 6.6.1, with plane waves to 420 eV and PAW potentials, in the meta-GGA r²SCAN, the meta-GGA LAK and the GGA PBEsol, each self-consistent. A binding energy is the total energy with one core electron taken from one atom, less the ground state's, with the atoms held. The valence electrons relax about the hole. The hole is spherical and has no spin, and the other core electrons are frozen, so there are no multiplets, spin–orbit splittings, satellites or widths. The structures were relaxed beforehand in our DFT code's r²SCAN. The runs have the one k-point (¼, ¼, 0), 0.2 eV of Gaussian smearing and no spin. The electron goes to the Fermi level, so the cell stays neutral. The hole's periodic images are removed by this study's own model of a Gaussian charge between grounded plates, with the oxide's calculated optical permittivity. The metal's electrons screen the hole, partly on its own atom, whose gain is counted in the bands within about 1 eV of the Fermi level. Holes are made only in the metal and within about 5.5 Å of it, since in so small a cell a further one and its images can pull the oxide's conduction band down to the Fermi level. The defect has the lowest form that a search found near its site, from starts that were built by rule or proposed by learned potentials. It's named as it was built, and its bonds show what it became. Only a few of the added and near atoms have a hole. Most near ones were picked for a bond to an added atom or for the largest change of their potential in our DFT code, so they aren't typical. The Fermi level sets its charge. Its own images are removed by that model too, with the static permittivity and a charge that is fitted to the far atoms' levels. The PAW files are Al_GW, Mo_sv and O. Where mixing didn't settle, a run went on by direct minimisation, and any error from FEXCP is that first try's.", "known_errors": "Against measurements, this study's HSE06 values (r²SCAN's at metals) were off on average by 0.32 eV (28.4%) in 55 shifts of atoms at interfaces or defects (with the right sign in 50 of the 51 of 0.3 eV or more), 0.33 eV (12.1%) in 16 shifts between layers (with the right sign in 16 of the 16 of 0.3 eV or more) and 0.42 eV (42% of a typical shift of 1 eV) in 38 lines counted from another element's or from a metal's Fermi level. Our marks are 25% with nine right signs in ten for each of the first two groups, and 0.5 eV for the third. By those, the first misses. Without GeO₂'s values, whose miss led us to change Ge's PAW file, the first group was 0.29 eV (26.6%) off, and the first misses. 49 more measured values have no calculated one. A measured peak's assignment to a bonding is itself often inferred, and some were measured on another shell, as Ga's and Ge's 3d. Of the shifts in the first two groups, O's 12 were 0.50 eV (32.1%) off. As a test of the frozen core, HSE06's shifts between gas molecules were set against all-electron ΔSCF in PySCF: Mo 3d was, in one shift, 0.33 eV (7%) too large; O 1s was, on average over 15 shifts, 0.02 eV (1%) off. The oxide's binding energies include this model's interface dipole, and are probably too high: against 18 measurements, such stacks' barriers for electrons in our DFT code's HSE06 were 0.8 eV off on average (25%) with oxidised interfaces and 1.3 eV (42%) with stoichiometric ones, mostly too low. In r²SCAN, in two stacks on Ru, a 4 × 4 mesh of k-points lowered the metal's line by 0.12 to 0.13 eV, which can be most of a metal atom's shift, and six of the oxide's by up to 0.06 eV (6% of a shift of 1 eV). In four stacks, twice the area moved eight of the oxide's lines by −0.07 to +0.12 eV. It raised most those whose hole draws part of an electron into the oxide, as happens where the barrier is low. ", "notes": ["With the defect, 9 bonds beyond the defect's own atoms have formed or broken, so the changes include a rearrangement of the stack.", "A hole within 3.5 Å of the metal can take much of an electron from it. Its value is then that of this well-screened state, which lies up to about 1 eV under the poorly screened one, may hold only part of the line's intensity, and doesn't count in a mean line. That is so in r²SCAN, LAK and PBEsol for Mo260 with the defect."], "conventions": "A shift is positive where the binding energy is higher, and counts from a layer's mean line in the clean stack: Mo 3d from that of the electrode and O 1s from that of the amorphous Al₂O₃. A mean line is that of the layer's regular inner atoms, with their mean initial state and the mean screening of up to three of them. In the oxide they are those 3 to 5.5 Å from the metal, which screens them more than it would a thick film, and so unevenly that this zero is uncertain by a few tenths of an eV. A shift's initial-state part is that of the core's Kohn–Sham level in the ground state, and its final-state part is the rest, which comes from how the hole is screened. Each binding energy is calculated as a difference from the same line in a gas, and put on an absolute scale by the measured Mo 3d₅/₂ at 233.9 eV in Mo(C₅H₅)₂H₂ (as given in Wiebelhaus, Inorg. Chem.) and O 1s at 539.9 eV in H₂O (as given in Huang, J. Chem. Theory Comput., 20, 7990, 2024). A shift uses no measured value. Bader charges are our DFT code's, in r²SCAN, without the hole. Atoms keep their numbers in the clean stack. A depth counts from the plane that divides two layers, which an interface's own atoms can lie on either side of. Added atoms follow the last. A change is an atom's binding energy with the defect, less its own in the clean stack. Places in Å count from the defect's centre, with z across the layers.", "mean_lines_of_the_clean_stack": [{"line": "Mo 3d", "layer": "electrode", "inner_atoms": 16, "of_which_a_hole_counts_in_the_mean": 1, "shift_eV": "the zero", "Mo 3d₅/₂ binding energy from the Fermi level, eV": {"r²SCAN": 228.07, "LAK": 228.12, "PBEsol": 228.13}, "standard_deviation_of_their_initial_state_shifts_in_PBEsol_eV": 0.01}, {"line": "O 1s", "layer": "amorphous Al₂O₃", "inner_atoms": 34, "of_which_a_hole_counts_in_the_mean": 3, "shift_eV": "the zero", "O 1s binding energy from the Fermi level, eV": {"r²SCAN": 531.95, "LAK": 531.96, "PBEsol": 531.96}, "standard_deviation_of_their_initial_state_shifts_in_PBEsol_eV": 0.45, "part of the line that is screening by the other layers, in the continuum model, eV": -0.55}], "the_same_atoms_in_the_clean_stack": [{"atom": "O214", "place": "3.8 Å into the amorphous Al₂O₃ from the electrode's outer plane at interface 1", "bonds_angstrom": {"Al226": 1.761, "Al113": 1.802, "Al222": 1.879}, "bond_angles_degrees": [97, 122, 135], "bader_charge": -1.72, "O 1s shift, eV": {"r²SCAN": -0.15, "LAK": -0.17, "PBEsol": -0.11}, "parts_of_PBEsol's_shift_eV": {"initial_state": -0.24, "final_state": 0.13}, "O 1s binding energy from the Fermi level, eV": {"r²SCAN": 531.8, "LAK": 531.79, "PBEsol": 531.85}, "its_gain_of_electrons_with_the_hole_in_r²SCAN": 0.0}, {"atom": "Mo67", "place": "in the electrode's outer plane at interface 1", "bonds_angstrom": {"O251": 2.075, "Mo78": 2.563, "Mo63": 2.58, "Mo54": 2.665, "Mo80": 2.679, "Mo64": 3.058, "Mo77": 3.1, "Mo53": 3.194, "Mo71": 3.202}, "bader_charge": 0.19, "Mo 3d shift, eV": {"r²SCAN": 0.0, "LAK": -0.01, "PBEsol": -0.02}, "parts_of_PBEsol's_shift_eV": {"initial_state": 0.01, "final_state": -0.03}, "Mo 3d₅/₂ binding energy from the Fermi level, eV": {"r²SCAN": 228.07, "LAK": 228.11, "PBEsol": 228.11}}], "with_the_defect": [{"place": "1.9 Å into the amorphous Al₂O₃ from the electrode's outer plane at interface 1", "new_bonds_angstrom": {"Mo67–Mo260": 2.52, "Mo78–O251": 2.13, "Mo79–O251": 2.08, "Mo80–O251": 2.14, "Mo80–Mo260": 2.97, "O97–Mo260": 2.03, "O150–Mo260": 2.11, "O214–Mo260": 2.17, "Al217–O251": 1.92, "O227–Mo260": 2.14}, "broken_bonds_angstrom": {"Mo66–O251": 5.45, "Mo67–O251": 3.36, "Mo70–O251": 5.57, "Mo71–O247": 2.93, "Mo80–O165": 3.25}, "atoms_with_a_hole": [{"atom": "Mo260", "which": "added", "place": "1.9 Å into the amorphous Al₂O₃ from the electrode's outer plane at interface 1", "bonds_angstrom": {"O97": 2.029, "O150": 2.107, "O227": 2.139, "O214": 2.168, "Mo67": 2.521, "Mo80": 2.971}, "bader_charge": 1.27, "Mo 3d shift, eV": {"r²SCAN": 0.34, "LAK": 0.27, "PBEsol": 0.34}, "parts_of_PBEsol's_shift_eV": {"initial_state": 0.55, "final_state": -0.21}, "Mo 3d₅/₂ binding energy from the Fermi level, eV": {"r²SCAN": 228.41, "LAK": 228.38, "PBEsol": 228.46}, "its_gain_of_electrons_with_the_hole_in_r²SCAN": 0.44}, {"atom": "O214", "which": "bonded to the added Mo", "place": "3.7 Å into the amorphous Al₂O₃ from the electrode's outer plane at interface 1", "bonds_angstrom": {"Al226": 1.751, "Al222": 1.835, "Mo260": 2.168}, "bond_angles_degrees": [100, 122, 134], "bader_charge": -1.59, "O 1s shift, eV": {"r²SCAN": -1.3, "LAK": -1.38, "PBEsol": -1.15}, "parts_of_PBEsol's_shift_eV": {"initial_state": -0.56, "final_state": -0.59}, "O 1s binding energy from the Fermi level, eV": {"r²SCAN": 530.65, "LAK": 530.59, "PBEsol": 530.81}, "its_gain_of_electrons_with_the_hole_in_r²SCAN": -0.02, "change_eV": {"r²SCAN": -1.15, "LAK": -1.21, "PBEsol": -1.04}, "parts_of_PBEsol's_change_eV": {"initial_state": -0.32, "final_state": -0.72}}, {"atom": "Mo67", "which": "bonded to the added Mo", "place": "in the electrode's outer plane at interface 1", "bonds_angstrom": {"Mo260": 2.521, "Mo66": 2.593, "Mo80": 2.623, "Mo63": 2.626, "Mo78": 2.662, "Mo70": 2.668, "Mo54": 2.716, "Mo53": 3.029, "Mo77": 3.068, "Mo71": 3.159, "Mo64": 3.18}, "bader_charge": -0.04, "Mo 3d shift, eV": {"r²SCAN": -0.32, "LAK": -0.33, "PBEsol": -0.31}, "parts_of_PBEsol's_shift_eV": {"initial_state": -0.4, "final_state": 0.09}, "Mo 3d₅/₂ binding energy from the Fermi level, eV": {"r²SCAN": 227.75, "LAK": 227.79, "PBEsol": 227.81}, "change_eV": {"r²SCAN": -0.32, "LAK": -0.32, "PBEsol": -0.3}, "parts_of_PBEsol's_change_eV": {"initial_state": -0.41, "final_state": 0.11}}], "near_atoms_angstrom": {"Mo260": [0.0, 0.0, 0.0], "O97": [0.24, 1.59, 1.23], "O150": [-0.44, -1.93, -0.73], "O227": [-1.71, -0.44, 1.2], "O214": [0.68, -1.06, 1.76], "Mo67": [1.03, 1.06, -2.04], "Mo71": [-1.49, -0.84, -2.11], "Mo70": [1.2, -1.6, -1.96], "Mo80": [-1.47, 1.81, -1.84], "Al222": [-0.93, -1.61, 2.45], "Al225": [-2.95, 0.74, 1.02], "Al226": [2.26, -0.77, 2.46], "Al142": [1.77, 2.22, 1.93], "O168": [2.86, 0.75, 1.75], "O247": [-3.2, 1.08, -0.7], "O251": [-0.86, 3.37, -0.51], "Al217": [-0.65, 3.24, 1.39]}, "PBEsol's initial-state changes of the near atoms' lines, with no hole, eV": {"O97 1s": -0.21, "O150 1s": 0.35, "O227 1s": -0.18, "O214 1s": -0.32, "Mo67 3d": -0.41, "Mo71 3d": -0.29, "Mo70 3d": -0.25, "Mo80 3d": -0.04, "Al222 2p": -0.37, "Al225 2p": -0.45, "Al226 2p": -0.26, "Al142 2p": -0.31, "O168 1s": -0.21, "O247 1s": -0.41, "O251 1s": -0.13, "Al217 2p": -0.44}}], "agreement_of_the_functionals_on_the_changes": {"margin": 0.1, "all methods": {"on_each_atom's_sign": {"agree": 2, "disagree": 0}, "on_each_pair's_order": {"agree": 1, "disagree": 0}}, "LAK against r²SCAN": {"on_each_atom's_sign": {"agree": 2, "disagree": 0}, "on_each_pair's_order": {"agree": 1, "disagree": 0}, "mean_difference": -0.03, "mean_absolute_difference_as_percent_of_the_mean_size": 4.1, "mean_absolute_difference_in_changes_between_atoms_as_percent_of_their_mean_size": 7.2}, "PBEsol against r²SCAN": {"on_each_atom's_sign": {"agree": 2, "disagree": 0}, "on_each_pair's_order": {"agree": 1, "disagree": 0}, "mean_difference": 0.065, "mean_absolute_difference_as_percent_of_the_mean_size": 8.8, "mean_absolute_difference_in_changes_between_atoms_as_percent_of_their_mean_size": 10.8}}, "median minutes for one hole on 32 CPUs, with each functional starting from the last one's orbitals": {"PBEsol": 10.5, "r²SCAN": 5.0, "LAK": 5.0}, "run_times": ["single points of the ground state in VASP, in PBEsol, then r²SCAN, then LAK, 2 runs (259 atoms): 910 to 1,997 s each on 32 vCPUs (AMD EPYC, Intel Xeon).", "single points with a core hole in VASP, in PBEsol, then r²SCAN, then LAK, 9 runs (259 atoms): 802 to 2,063 s each on 32 vCPUs (AMD EPYC, Intel Xeon)."]}